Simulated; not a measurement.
{"formula": "Rb2ScNpTe4", "space_group": "P2/m", "property": "Mössbauer parameters", "of": {"nucleus": "237Np"}, "method": {"name": "r²SCAN+rVV10", "program": "dft", "known_error": "In our tests its isomer shifts missed 6 measured ones by 6 mm/s on average, of a range of 92."}, "notes": ["The parameters are for atoms at rest. They are calculated with harder PAW data than usual. Velocities are for the γ ray of 59.54 keV. The coupling is eQVzz, for the ground level's tabulated quadrupole moment Q of +3886 mb (Stone, IAEA, INDC(NDS)-0833, 2021).", "The isomer shift is against NpAl₂, from the density at the nucleus by a straight line that is fitted to the measured shifts of 6 sites. So few sites, of which only one is in a metal, make the known error itself unsure. The one of Np(VI) was missed by 16 mm/s when it was left out of the fit. We haven't compared this nucleus's calculated couplings with measured ones.", "Spin–orbit coupling is left out, which can move the gradients at and beside Np and Te. In our tests it moved some heavy elements' by next to nothing, and Bi's in Bi₂Se₃ by over half.", "The gradients are those of the magnetic state, whose order, uneven filling of the orbitals or slight distortion can give a site a gradient or an asymmetry that the structure's symmetry forbids.", "The remaining notes are on the crystal's structure and ground state.", "A partly filled 5f shell has several states in r²SCAN, and a calculation can end in one that is up to 0.1 eV per atom above the lowest, with another gap and another ranking of the magnetic orders.", "The ground state's moments on neptunium are the spins alone, without the orbital moments that spin–orbit coupling brings. The real moments on neptunium, and their order, may be quite different, or they may vanish.", "The ground state's two gaps alone don't show whether spin–orbit coupling has inverted the bands.", "With moments on an open 5f shell, the gap in r²SCAN+rVV10 was typically one to two thirds of HSE06's in our tests, both without spin–orbit coupling, which may narrow them.", "With spin–orbit coupling a gap in r²SCAN+rVV10 is usually too narrow, unless the bands are inverted, so it needn't be nearer the real one than the gap without.", "r²SCAN+rVV10 can choose the wrong magnetic order, or give one to a crystal that really has none."], "structure": {"cell": {"a": 7.727, "b": 4.456, "c": 8.809, "beta": 106.99}, "sites": [["Rb", "1a", 0, 0, 0], ["Rb", "1e", 0.5, 0.5, 0], ["Sc", "1f", 0, 0.5, 0.5], ["Np", "1g", 0.5, 0, 0.5], ["Te", "2m", 0.2168, 0, 0.6951], ["Te", "2n", 0.2501, 0.5, 0.2979]], "relaxed_in": "r²SCAN+rVV10", "starting_structure": "a calculated one from the Alexandria database"}, "values": {"sites": {"Np": {"isomer_shift_mm_per_s": 23, "quadrupole_coupling_mm_per_s": null}}}, "ground_state": {"method": "r²SCAN+rVV10", "program": "dft", "energy_above_hull_meV_per_atom": 18, "magnetic_order": "antiferromagnetic"}, "notes_on_the_results": {"notes": ["At Np the calculation gives a quadrupole coupling eQVzz of −15.89 mm/s, from Vzz = −8.12 at 50° to its shortest bond (to Te) and η = 0.18, with Vzz in 10²¹ V/m².", "No quadrupole coupling is given as a value, since the f shell may be partly filled, and this calculation can't be relied on for which of its orbitals are filled.", "No hyperfine field is given, since at Np it usually comes mostly from the 5f electrons' orbital moment, which needs spin–orbit coupling."]}, "run_times": {"this_property": ["r²SCAN+rVV10 single point with electric field gradients (16 atoms, 72 k-points, spin-polarised, 800 eV cutoff): 3.5 min on 16 vCPUs (AMD EPYC)."]}}